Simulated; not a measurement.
{"material": "amorphous SiO₂/largely crystalline HfO₂ with an oxide layer of Na", "family": "dipole layers between amorphous silica and largely crystalline hafnia", "design": {"dopant": "Na", "codopant": null, "share": 50}, "added_cations_1e14_per_cm2": {"Na": 7.26}, "method": "Learned potentials made this structure. NEP89 quenched the two films, and PET-MAD relaxed them, and then, with every mass set to 25 u, melted the middle of the stack at 5000 K, held it at 3200 K for 4.5 ps, cooled it to 1400 K in 9 ps and then to 100 K, and relaxed it. r²SCAN at 500 eV (PAW, Γ point, dipole correction) then relaxed it for up to 12 steps, towards 0.12 eV/Å. Atoms tagged 0 stayed where the potentials put them, and those tagged 2 moved as one body. The undoped stacks' and crystalline oxides' values were calculated beforehand in the DFT code, with the same PAW files. A threshold shift is the vacuum step of a blank, which is the same stack with a layer of HfO₂, less this stack's.", "check_against_measurements": "This method missed its check: for six elements, differences between mean shifts were 0.32 V off, where 0.25 was allowed and predicting no change gives 0.44. That supports a large change's direction, and not its size. The other quantities are unchecked. No measured shift was compared for Na.", "limits": "There is no silicon channel, gate metal or fixed charge, and the layer was put at the interface by hand. The potentials have no explicit long-range electrostatics. PET-MAD's energies favour large dipoles more than r²SCAN's do, so it probably exaggerates differences between layers. The slab's free faces can set its gap. The melt's height is fixed by an assumed volume for each oxide, which the added thickness mostly repeats.", "note": "This is one small glass. Its step scatters from glass to glass by 0.6 to 1.2 V, depending on the layer, so only the mean of many is a prediction. A state's shares are as the DFT code divides it among the atoms, and another division would give other shares.", "zero_of_the_shifts": "The blank only adds HfO₂ to HfO₂, which should shift nothing, yet its vacuum step lies 0.26 ± 0.05 V from that of the stack with no layer, for an unknown cause. So the zero of these shifts is unsure by about that much, and those from the blank were mostly more negative than the measured ones.", "threshold_shift_of_all_cells_V": {"mean": -1.595, "standard_error": 0.097, "cells": 127, "mean_from_the_stack_with_no_layer": -1.33}, "r2SCAN": {"vacuum_step_hafnia_less_silica_eV": 1.044, "slab_gap_eV": 2.786, "highest_filled_state_shares": {"O": 0.96, "Si": 0.0, "Hf": 0.04, "Na": 0.0}, "lowest_empty_state_shares": {"O": 0.63, "Si": 0.33, "Hf": 0.0, "Na": 0.04}, "threshold_shift_V": -2.689, "largest_force_left_eV_per_angstrom": 0.098, "dopants": {"Na": {"effective_coordination_number": 3.98, "oxygen_bond_angstrom": 2.374, "share_of_its_oxygens_on_Si": 0.46, "share_of_its_oxygens_on_Hf": 0.81}}, "Si_O_Si_bridges": 42, "oxygens_on_one_Si": 11, "O_O_bonds": 0}, "structure_from_the_learned_potentials": {"cell_angstrom": [10.5, 10.5, 28.0], "elements": "O Si Si O O Si Si O O Si O O Si O O O O O Si O O O O O O O O O Si O O Si O O O Si Si O O O Si O O O Si O O Si O O Si Si Si O Si O O O O Si O O Si Si Si O Si Si O O O O O O Hf O Hf Hf O O O O Hf Hf O Hf O O O O O O Hf Hf O O Hf Hf O O Hf O O Hf Hf O O O O Hf Hf O O Hf O O Hf O O O O O Hf O O Hf O Hf O Hf O O O O Hf O O O Hf O O O O Hf Na Na Na O Na O O Na Na Na Na O", "tags": "011101000001011010001111010101010000000011110111101000111001010111011001112211222121221112221211221122122221111211211122121212111222221211221121111111111111", "positions_angstrom": [[0.079, 10.281, 7.644], [9.827, 2.663, 10.212], [6.852, 6.462, 10.008], [0.708, 3.512, 9.768], [1.404, 2.57, 7.44], [6.965, 3.5, 9.056], [5.028, 10.358, 7.008], [2.867, 2.865, 5.33], [10.083, 4.404, 7.663], [9.795, 4.608, 6.052], [2.537, 8.238, 8.412], [8.446, 3.138, 9.568], [1.362, 2.436, 5.818], [9.229, 9.067, 12.223], [6.975, 9.548, 10.708], [9.0, 10.304, 5.485], [8.147, 7.102, 10.746], [5.268, 10.115, 8.587], [1.043, 3.939, 8.24], [8.203, 4.44, 5.701], [9.115, 9.167, 9.454], [4.55, 8.615, 10.657], [4.989, 8.24, 16.072], [2.985, 9.563, 12.318], [4.459, 1.349, 6.704], [7.61, 2.217, 15.24], [0.972, 0.906, 5.428], [4.89, 8.075, 13.389], [0.024, 10.211, 6.006], [3.371, 6.652, 11.886], [4.045, 9.175, 6.475], [5.372, 2.715, 11.676], [6.815, 3.069, 7.484], [0.403, 8.743, 5.485], [2.076, 5.134, 7.845], [9.358, 0.05, 8.696], [3.682, 5.298, 8.067], [0.218, 3.483, 5.291], [10.279, 6.094, 5.602], [7.656, 1.917, 5.365], [4.328, 5.515, 11.197], [0.422, 6.684, 14.872], [9.852, 2.79, 11.777], [4.482, 1.402, 12.141], [0.621, 7.326, 6.225], [3.901, 5.36, 9.652], [6.711, 2.865, 12.534], [5.771, 9.06, 9.724], [6.265, 7.648, 9.056], [2.228, 7.192, 6.014], [8.314, 1.269, 16.409], [4.264, 2.882, 6.176], [7.805, 0.562, 6.23], [8.265, 0.832, 7.775], [4.13, 8.684, 14.793], [5.833, 2.844, 10.065], [6.942, 5.132, 9.111], [6.435, 10.212, 6.226], [4.238, 3.925, 7.433], [3.92, 8.226, 12.084], [4.31, 6.599, 7.313], [0.888, 7.638, 10.523], [3.308, 7.849, 7.023], [3.493, 0.455, 13.134], [1.122, 7.828, 9.037], [9.975, 1.082, 9.806], [7.058, 3.302, 5.913], [8.427, 8.739, 10.912], [4.294, 4.029, 11.893], [5.545, 3.432, 5.296], [0.199, 7.421, 7.81], [2.162, 1.278, 13.465], [1.618, 7.782, 18.664], [8.518, 5.025, 16.449], [4.193, 3.904, 21.183], [0.311, 3.906, 22.657], [8.708, 9.05, 17.986], [5.445, 6.709, 17.414], [5.608, 5.658, 20.7], [3.078, 5.653, 20.895], [2.753, 0.402, 22.705], [2.84, 2.17, 16.213], [6.856, 2.152, 22.283], [2.323, 5.898, 18.686], [8.33, 5.654, 20.895], [6.857, 9.152, 22.283], [2.92, 6.179, 16.839], [7.637, 10.323, 16.613], [9.925, 1.377, 13.99], [8.002, 7.402, 22.707], [5.562, 3.906, 22.655], [5.606, 2.156, 20.698], [6.726, 3.829, 16.59], [1.608, 9.151, 22.285], [10.015, 8.59, 16.664], [0.35, 5.831, 17.463], [1.607, 5.652, 22.286], [4.194, 7.404, 21.184], [2.204, 9.533, 16.92], [4.247, 10.323, 14.445], [1.607, 2.153, 22.283], [0.311, 0.406, 22.656], [2.632, 8.126, 14.749], [9.444, 3.903, 21.183], [9.443, 7.405, 21.183], [0.311, 7.408, 22.659], [0.356, 2.157, 20.7], [5.352, 2.622, 17.418], [3.891, 0.311, 18.966], [1.398, 7.689, 16.408], [8.848, 5.655, 18.332], [3.08, 9.152, 20.895], [4.179, 7.002, 18.965], [10.36, 4.927, 15.534], [8.003, 0.402, 22.706], [3.208, 3.981, 18.918], [1.046, 1.96, 15.283], [1.525, 1.227, 18.493], [2.752, 7.4, 22.708], [3.079, 2.155, 20.894], [9.408, 0.256, 19.023], [8.329, 9.154, 20.895], [8.582, 2.737, 13.416], [2.753, 3.902, 22.709], [7.084, 7.774, 17.733], [9.443, 0.404, 21.182], [8.962, 4.512, 13.993], [10.205, 2.103, 18.379], [0.351, 3.24, 16.78], [4.192, 0.404, 21.182], [5.561, 0.408, 22.656], [0.358, 5.658, 20.701], [8.329, 2.154, 20.893], [5.56, 7.407, 22.658], [2.084, 9.77, 18.808], [0.358, 9.157, 20.699], [5.598, 5.268, 15.81], [9.937, 0.988, 16.469], [6.858, 5.652, 22.285], [5.608, 9.156, 20.7], [6.768, 5.062, 18.212], [8.136, 2.316, 17.64], [8.003, 3.902, 22.708], [3.46, 2.186, 18.06], [0.335, 0.26, 12.176], [6.903, 2.962, 19.27], [1.675, 3.295, 12.323], [5.865, 6.06, 11.277], [9.294, 9.552, 14.657], [9.481, 3.923, 19.118], [9.291, 7.44, 19.11], [0.463, 7.283, 12.704], [3.352, 4.42, 15.479], [5.49, 10.09, 17.365], [6.674, 6.086, 13.857], [1.18, 3.761, 14.442]]}, "structure_after_r2SCAN": {"cell_angstrom": [10.5, 10.5, 28.0], "elements": "O Si Si O O Si Si O O Si O O Si O O O O O Si O O O O O O O O O Si O O Si O O O Si Si O O O Si O O O Si O O Si O O Si Si Si O Si O O O O Si O O Si Si Si O Si Si O O O O O O Hf O Hf Hf O O O O Hf Hf O Hf O O O O O O Hf Hf O O Hf Hf O O Hf O O Hf Hf O O O O Hf Hf O O Hf O O Hf O O O O O Hf O O Hf O Hf O Hf O O O O Hf O O O Hf O O O O Hf Na Na Na O Na O O Na Na Na Na O", "tags": "011101000001011010001111010101010000000011110111101000111001010111011001112211222121221112221211221122122221111211211122121212111222221211221121111111111111", "positions_angstrom": [[0.079, 10.281, 7.644], [9.778, 2.694, 10.19], [6.842, 6.505, 10.003], [0.681, 3.518, 9.754], [1.404, 2.57, 7.44], [6.922, 3.547, 9.049], [5.028, 10.358, 7.008], [2.867, 2.865, 5.33], [10.083, 4.404, 7.663], [9.795, 4.608, 6.052], [2.537, 8.238, 8.412], [8.396, 3.139, 9.527], [1.362, 2.436, 5.818], [9.224, 9.182, 12.191], [6.98, 9.581, 10.699], [9.0, 10.304, 5.485], [8.145, 7.143, 10.727], [5.268, 10.115, 8.587], [1.043, 3.939, 8.24], [8.203, 4.44, 5.701], [9.101, 9.168, 9.429], [4.526, 8.711, 10.652], [4.74, 8.589, 16.063], [2.862, 9.72, 12.207], [4.459, 1.349, 6.704], [7.37, 2.555, 15.137], [0.972, 0.906, 5.428], [4.748, 8.304, 13.393], [0.024, 10.211, 6.006], [3.332, 6.789, 11.859], [4.045, 9.175, 6.475], [5.25, 2.82, 11.599], [6.815, 3.069, 7.484], [0.403, 8.743, 5.485], [2.076, 5.134, 7.845], [9.358, 0.05, 8.696], [3.682, 5.298, 8.067], [0.218, 3.483, 5.291], [10.279, 6.094, 5.602], [7.656, 1.917, 5.365], [4.287, 5.64, 11.194], [0.128, 7.029, 14.797], [9.763, 2.881, 11.741], [4.322, 1.533, 12.023], [0.621, 7.326, 6.225], [3.863, 5.435, 9.642], [6.614, 2.916, 12.406], [5.77, 9.089, 9.738], [6.251, 7.688, 9.047], [2.228, 7.192, 6.014], [8.054, 1.634, 16.334], [4.264, 2.882, 6.176], [7.805, 0.562, 6.23], [8.265, 0.832, 7.775], [3.922, 8.934, 14.736], [5.723, 2.931, 9.984], [6.943, 5.181, 9.087], [6.435, 10.212, 6.226], [4.238, 3.925, 7.433], [3.832, 8.386, 12.062], [4.31, 6.599, 7.313], [0.868, 7.698, 10.526], [3.308, 7.849, 7.023], [3.301, 0.643, 13.032], [1.12, 7.84, 9.042], [9.952, 1.11, 9.79], [7.058, 3.302, 5.913], [8.427, 8.77, 10.904], [4.224, 4.148, 11.857], [5.545, 3.432, 5.296], [0.199, 7.421, 7.81], [1.978, 1.474, 13.358], [1.361, 8.21, 18.51], [8.218, 5.431, 16.269], [3.905, 4.359, 21.051], [0.023, 4.362, 22.525], [8.434, 9.448, 17.887], [5.2, 7.027, 17.358], [5.32, 6.114, 20.568], [2.791, 6.109, 20.763], [2.465, 0.858, 22.573], [2.626, 2.535, 16.124], [6.569, 2.608, 22.151], [2.013, 6.307, 18.608], [8.042, 6.11, 20.763], [6.57, 9.608, 22.151], [2.561, 6.52, 16.732], [7.341, 10.7, 16.525], [9.71, 1.591, 13.969], [7.714, 7.858, 22.575], [5.274, 4.362, 22.523], [5.318, 2.612, 20.566], [6.432, 4.158, 16.5], [1.32, 9.607, 22.152], [9.715, 8.979, 16.552], [0.022, 6.234, 17.366], [1.319, 6.108, 22.153], [3.906, 7.86, 21.052], [1.847, 9.978, 16.738], [4.059, 10.568, 14.365], [1.319, 2.608, 22.151], [0.024, 0.862, 22.524], [2.412, 8.406, 14.633], [9.157, 4.359, 21.051], [9.156, 7.861, 21.051], [0.023, 7.864, 22.527], [0.069, 2.613, 20.567], [5.072, 2.934, 17.292], [3.597, 0.728, 18.814], [1.114, 8.065, 16.313], [8.51, 6.144, 18.174], [2.792, 9.608, 20.763], [3.888, 7.404, 18.83], [10.119, 5.254, 15.458], [7.715, 0.858, 22.574], [2.989, 4.432, 18.808], [0.823, 2.26, 15.288], [1.243, 1.665, 18.363], [2.464, 7.856, 22.576], [2.791, 2.611, 20.762], [9.125, 0.676, 18.902], [8.041, 9.61, 20.763], [8.425, 2.964, 13.35], [2.465, 4.358, 22.576], [6.977, 7.924, 17.567], [9.155, 0.86, 21.05], [8.772, 4.761, 13.872], [9.902, 2.547, 18.325], [0.111, 3.61, 16.711], [3.905, 0.86, 21.05], [5.273, 0.863, 22.524], [0.07, 6.114, 20.568], [8.042, 2.61, 20.761], [5.273, 7.862, 22.526], [1.797, 10.199, 18.649], [0.07, 9.612, 20.567], [5.32, 5.619, 15.742], [9.669, 1.375, 16.424], [6.57, 6.108, 22.152], [5.32, 9.612, 20.568], [6.466, 5.362, 18.107], [7.858, 2.711, 17.534], [7.715, 4.358, 22.575], [3.171, 2.608, 18.0], [0.155, 0.516, 12.214], [6.644, 3.359, 19.161], [1.504, 3.51, 12.302], [5.827, 6.148, 11.237], [9.008, 9.851, 14.551], [9.148, 4.384, 18.979], [9.068, 7.885, 18.998], [0.703, 7.751, 12.8], [3.106, 4.803, 15.364], [5.055, 10.798, 16.872], [7.079, 6.417, 14.269], [0.926, 4.027, 14.37]]}, "run_times": ["melt and quench of 2 cells with the learned potential PET-MAD, 64 runs (156 atoms): 2,113 to 5,849 s each on 4 vCPUs (AMD EPYC, Intel Xeon).", "r²SCAN relaxation, 127 runs (156 atoms): 108 to 734 s each on 16 vCPUs (AMD EPYC, Intel Xeon).", "HSE06 single point, 4 runs (156 atoms): 373 to 751 s each on 16 vCPUs (AMD EPYC, Intel Xeon)."]}